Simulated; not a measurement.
{"formula": "Ba2Ag2TeSeF2", "space_group": "P4mm", "property": "piezoelectric response", "method": {"name": "r²SCAN, from the Berry phases and stresses of strained cells, the Born charges and the vibrations at Γ, at 0 K", "program": "dft", "known_error": "In our tests of r²SCAN on three crystals like wurtzite, d₃₃ was 2 to 20% from the measured one, and a soft crystal's coefficients, or those whose electrons' and atoms' parts largely cancel, can be much further off."}, "notes": ["The coefficients are the independent ones of one domain, in Voigt's notation, with x along a and y in the plane of a and b. e is for a held strain, and d for a free crystal. Both change sign in the inverted crystal.", "The values leave out spin–orbit coupling.", "The remaining notes are on the crystal's structure and ground state.", "r²SCAN puts Cu's and Ag's filled d levels too high, so such a compound's gap is typically 0.6 to 1.1 eV too narrow, and can close.", "With spin–orbit coupling a gap in r²SCAN is usually too narrow, so it needn't be nearer the real one than the gap without."], "caution": "Some of these results are doubtful; see the notes after them.", "values": {"largest_longitudinal_e_C_per_m2": 0.0, "largest_longitudinal_d_pC_per_N": 1.4, "largest_shear_d_pC_per_N": 1.7, "size_of_hydrostatic_d_pC_per_N": 0.4, "largest_longitudinal_g_mV_m_per_N": 11.9, "largest_thickness_coupling_k2_percent": 0.0, "largest_shear_thickness_coupling_k2_percent": 0.0, "largest_clamped_film_e31f_C_per_m2": 0.06, "largest_harvesting_figure_GPa": 0.03, "e_C_per_m2": {"e15": 0.02, "e31": -0.06, "e33": 0.0}, "d_pC_per_N": {"d15": 0.9, "d31": -0.9, "d33": 1.4}, "elastic_constants_GPa": {"C11": 93.1, "C12": 26.4, "C13": 39.5, "C33": 55.1, "C44": 25.2, "C66": 18.3}}, "structure": {"cell": {"a": 4.449, "c": 9.616}, "sites": [["Ag", "2c", 0.5, 0, 0], ["Ba", "1a", 0, 0, 0.3269], ["Ba", "1b", 0.5, 0.5, 0.6307], ["Te", "1a", 0, 0, 0.8102], ["Se", "1b", 0.5, 0.5, 0.1773], ["F", "2c", 0.5, 0, 0.4818]], "relaxed_in": "r²SCAN", "starting_structure": "a calculated one from the Open Quantum Materials Database"}, "ground_state": {"method": "r²SCAN", "program": "dft", "energy_above_hull_meV_per_atom": 4, "magnetic_order": "none"}, "notes_on_the_results": {"notes": ["The longitudinal e is largest in size along c, at 0.00 C/m². Of that, +0.02 comes from the electrons with the atoms held, and −0.02 from the atoms' shifts.", "A plate's most nearly longitudinal thickness vibration has a coupling k² of under 0.1%, however the plate is cut. A shear thickness vibration's k² is under 0.1% in any cut.", "In a film that its substrate holds in the plane, the transverse coefficient e₃₁,f, which is the charge on its faces for a stretch in the plane, is up to 0.06 C/m² in size, with the film's normal along (x, y, z) = (0.41, 0.00, 0.91). With that normal, e₃₁,f is −0.06 C/m² for a stretch along (x, y, z) = (0.00, 1.00, 0.00), against −0.05 for one across that. Of the −0.06, −0.03 comes from the electrons with the atoms held, and −0.03 from the atoms' shifts. The harvesting figure e₃₁,f²/ε is under 0.1 GPa.", "In size, the largest longitudinal d is 1.4 pC/N, along c. The largest voltage coefficient g of a plate with electrodes on its faces, which is d over the free crystal's permittivity, both along its normal, is 11.9 mV m/N, along c. The largest shear coefficient of any cut is 1.7 pC/N in size, with the field along any direction 41° from c, and the shear in a plane that contains the field. The hydrostatic coefficient, which is the polarisation that an equal pressure on all sides gives, is 0.4 pC/N in size. For a field along the polar axis, in whichever sense gives the larger result, the least of the three principal strain coefficients is −0.9 pC/N.", "No total e here reaches 0.1 C/m², and two programs' values can differ by 0.02 C/m², so e and the figures that follow from it are rough."]}, "run_times": {"this_property": ["r²SCAN DFPT Γ-point phonons, permittivity and Born charges with their ground state (8 atoms, 72 k-points, 200-point k-mesh for the density and further k-points of its own for the field's response): 41 s on 16 vCPUs (AMD EPYC).", "r²SCAN single point with Berry-phase polarisation, 5 runs (8 atoms, 256 k-points): 23 to 43 s each on 4 vCPUs, summing to 2.7 min.", "Together these used 22 vCPU-minutes."]}}